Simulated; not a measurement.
{"formula": "Na2(SH)I", "space_group": "P2_1/m", "property": "band gap", "method": {"name": "HSE06, without phonons or spin–orbit coupling, but for the values that name the coupling", "program": "dft", "known_error": "In our tests on crystals other than halides to which it gave 4 to 6 eV, HSE06 missed 14 measured band gaps by 0.4 eV on average, nearly always too narrow, and 28 edges of absorption by as much, either way."}, "notes": ["The change that spin–orbit coupling makes to the gap is from HSE06 made self-consistent with it."], "structure": {"cell": {"a": 7.153, "b": 4.505, "c": 7.831, "beta": 111.41}, "sites": [["Na", "2e", 0.2011, 0.25, 0.474], ["Na", "2e", 0.7946, 0.25, 0.0051], ["H", "2e", 0.2038, 0.25, 0.8156], ["S", "2e", 0.0016, 0.25, 0.7506], ["I", "2e", 0.5028, 0.25, 0.2516]], "relaxed_in": "r²SCAN", "starting_structure": "a calculated one from the Alexandria database"}, "values": {"band_gap_eV": 4.53, "gap_type": "direct", "valence_top_at": "Γ", "conduction_bottom_at": "Γ", "least_direct_gap_eV": 4.53, "band_gap_with_spin_orbit_eV": 4.23, "least_direct_gap_with_spin_orbit_eV": 4.23}, "ground_state": {"method": "r²SCAN", "program": "dft", "energy_above_hull_meV_per_atom": 0, "band_gap_eV": 4.21, "band_gap_with_spin_orbit_eV": 3.95, "magnetic_order": "none"}, "run_times": {"this_property": ["HSE06 single point with band energies (10 atoms, 24 k-points, bands at 4 k-points): 33 s on 16 vCPUs (Intel Xeon).", "HSE06 single point (10 atoms, 16 k-points): 6 s on 16 vCPUs (AMD EPYC).", "HSE06+SOC single point (10 atoms, 16 k-points): 27 s on 16 vCPUs (AMD EPYC).", "Together these used 18 vCPU-minutes."]}}